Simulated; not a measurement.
{"formula": "TiIr", "space_group": "Pm-3m", "property": "plasma frequency and Fermi velocity", "method": {"name": "r²SCAN", "program": "The DFT code and BoltzTraP2 26.3.1", "known_error": "In our tests on 28 metals, its plasma frequencies missed the measured ones by 13% in the median and were mostly too high, most of all in the magnets Fe and FeSn, at 1.7 and 2.6 times the measured."}, "notes": ["BoltzTraP2 interpolated the bands from 231 irreducible k-points. The sums over the Fermi surface are at 300 K, without spin–orbit coupling. The plasma frequency is Drude's, unscreened. All electrons are taken to have one mean free path λ, which isn't calculated. Correlations that make electrons heavier are left out.", "These are the figures of the magnetic order that is given, and can change much with that order.", "The remaining notes are on the crystal's structure and ground state.", "A real form can lie above another if it is made at high pressure or temperature. DFT can also misrank two forms, as r²SCAN puts rutile above anatase, and hcp Co above bcc.", "The magnetic orders were compared without spin–orbit coupling, which is strong on Ir, and can change which is lowest."], "caution": "The crystal's structure or ground state is in some doubt; see the notes after the results.", "values": {"plasma_frequency_eV": 5.4, "rms_fermi_velocity_1e5_m_per_s": 4.2, "resistivity_times_mean_free_path_1e-16_ohm_m2": 7.59, "spin_polarisation_of_current_percent": 54}, "structure": {"cell": {"a": 3.106}, "sites": [["Ti", "1a", 0, 0, 0], ["Ir", "1b", 0.5, 0.5, 0.5]], "relaxed_in": "r²SCAN", "starting_structure": "a calculated one from the Materials Project"}, "ground_state": {"method": "r²SCAN", "program": "dft", "energy_above_hull_meV_per_atom": 112, "magnetic_order": "ferromagnetic"}, "notes_on_the_results": {"notes": ["The mean plasma frequency is 4.74 eV for the majority spin and 2.59 eV for the minority spin, which add in squares. In these sums the two spins have 0.78 and 0.17 states per eV and atom, with root-mean-square velocities of 4.07 and 4.76 × 10⁵ m/s. With one relaxation time, the current's spin polarisation is 54%, in favour of the majority spin.", "The remaining notes are on the crystal's structure and ground state.", "The crystal lies 112 meV per atom above another structure of this formula, one from OQMD in space group Cmmm.", "DFT often gives a metal weak moments that the real one lacks, so this one's may not be real."]}, "run_times": {"this_property": ["r²SCAN single point with band energies, 3 runs (2 atoms, 6,750 k-points, spin-polarised): from 9 s (bands at 110 k-points) to 13 s (bands at 231 k-points) on 4 vCPUs (AMD EPYC), summing to 33 s.", "BoltzTraP2, band interpolation and Boltzmann transport, 2 runs (2 atoms, 9 bands): 14 s (110 irreducible k-points) and 17 s (231 irreducible k-points) on 4 vCPUs (Intel Xeon).", "Together these used 4.3 vCPU-minutes."]}}